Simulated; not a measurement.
{"formula": "Ag2BeSiTe4", "space_group": "I-4", "property": "Seebeck coefficient against doping and temperature", "of": {"carriers": "holes"}, "method": {"name": "Boltzmann equation at a constant relaxation time, on HSE06's bands with spin–orbit coupling, as our own script fitted them to its levels and r²SCAN's", "program": "The DFT code and BoltzTraP2 26.3.1"}, "notes": ["BoltzTraP2 interpolated the bands from 307 k-points that symmetry leaves distinct, and misses further points near the edges by about 2 meV.", "Each mass is that of one parabolic band with as many holes and the same conductivity or Seebeck coefficient.", "The values without an axis are for grains of all orientations side by side.", "While one sign of carrier conducts, the coefficient depends on how the relaxation time changes with energy, and not on its length. The second set of values has scattering in proportion to the density of states, which in doped crystals missed measurements by more, nearly always falling short, and sometimes had the wrong sign.", "Doping only moves the Fermi level in the static crystal's bands, which is crude at 10²¹ per cm³. Phonon drag and polarons are left out, and whether the crystal can be so doped or so heated isn't calculated.", "The remaining notes are on the crystal's structure and ground state.", "r²SCAN+rVV10 puts Cu's and Ag's filled d levels too high, so such a compound's gap is typically 0.6 to 1.1 eV too narrow, and can close.", "With spin–orbit coupling a gap in r²SCAN+rVV10 is usually too narrow, so it needn't be nearer the real one than the gap without."], "caution": "Some of these results are doubtful; see the notes after them.", "values": {"net_doping_per_cm3": [1e+18, 1e+19, 1e+20, 1e+21], "seebeck_coefficient_microvolt_per_K": {"300 K": [375, 196, 90, 36], "600 K": [515, 324, 171, 71], "900 K": [605, 410, 233, 100]}, "seebeck_coefficient_with_scattering_by_density_of_states_microvolt_per_K": {"300 K": [300, 119, 26, 3], "600 K": [407, 215, 71, 7], "900 K": [482, 288, 118, 17]}, "seebeck_coefficient_by_axis_microvolt_per_K": {"a": {"300 K": [394, 212, 95, 36], "600 K": [529, 336, 175, 71], "900 K": [612, 416, 236, 98]}, "c": {"300 K": [352, 174, 81, 37], "600 K": [492, 302, 161, 72], "900 K": [591, 396, 226, 102]}}, "conductivity_over_relaxation_time_1e18_per_ohm_m_s": {"300 K": [0.072, 0.69, 5.6, 43], "600 K": [0.06, 0.59, 5.3, 40], "900 K": [0.052, 0.52, 4.8, 37]}, "conductivity_over_relaxation_time_by_axis_1e18_per_ohm_m_s": {"a": {"300 K": [0.06, 0.6, 5.7, 44], "600 K": [0.057, 0.57, 5.4, 42], "900 K": [0.052, 0.51, 4.9, 38]}, "c": {"300 K": [0.098, 0.86, 5.5, 40], "600 K": [0.067, 0.64, 5.2, 38], "900 K": [0.053, 0.52, 4.7, 35]}}, "undoped_seebeck_coefficient_microvolt_per_K": {"900 K": 4}, "undoped_seebeck_coefficient_with_scattering_by_density_of_states_microvolt_per_K": {"900 K": 101}, "undoped_seebeck_coefficient_by_axis_microvolt_per_K": {"a": {"900 K": -58}, "c": {"900 K": 148}}, "undoped_conductivity_over_relaxation_time_1e18_per_ohm_m_s": {"900 K": 0.0004}, "undoped_conductivity_over_relaxation_time_by_axis_1e18_per_ohm_m_s": {"a": {"900 K": 0.00042}, "c": {"900 K": 0.00036}}, "undoped_carriers_of_each_sign_per_cm3": {"900 K": 3900000000000000.0}, "fermi_level_below_the_valence_band_top_eV": {"300 K": [-0.05, 0.02, 0.15, 0.4], "600 K": [-0.16, -0.04, 0.12, 0.38], "900 K": [-0.32, -0.14, 0.06, 0.35]}, "conductivity_mass_in_electron_masses": {"300 K": [0.39, 0.41, 0.5, 0.66], "600 K": [0.47, 0.48, 0.53, 0.7], "900 K": [0.54, 0.55, 0.58, 0.77]}, "seebeck_mass_in_electron_masses": {"300 K": [0.4, 0.43, 0.69, 1.2], "600 K": [0.59, 0.62, 0.8, 1.2], "900 K": [0.79, 0.81, 0.91, 1.2]}, "highest_power_factor_over_relaxation_time_1e10_W_per_m_K2_s": {"300 K": 6.5, "600 K": 22, "900 K": 39}, "doping_at_that_power_factor_per_cm3": {"300 K": 4e+20, "600 K": 5e+20, "900 K": 6e+20}, "seebeck_coefficient_at_that_power_factor_microvolt_per_K": {"300 K": 57, "600 K": 94, "900 K": 127}, "with_a_coefficient_of_at_least_100_microvolt_per_K": {"highest_power_factor_over_relaxation_time_1e10_W_per_m_K2_s": {"300 K": 4.1, "600 K": 22}, "doping_at_that_power_factor_per_cm3": {"300 K": 7e+19, "600 K": 5e+20}, "seebeck_coefficient_at_that_power_factor_microvolt_per_K": {"300 K": 100, "600 K": 101}}, "gap_of_these_bands_eV": 1.53}, "structure": {"cell": {"a": 6.231, "c": 11.378}, "sites": [["Ag", "2a", 0, 0, 0], ["Ag", "2c", 0, 0.5, 0.25], ["Be", "2b", 0, 0, 0.5], ["Si", "2d", 0, 0.5, 0.75], ["Te", "8g", 0.2119, 0.2455, 0.6205]], "relaxed_in": "r²SCAN+rVV10", "starting_structure": "a calculated one from the Alexandria database"}, "ground_state": {"method": "r²SCAN+rVV10", "program": "dft", "energy_above_hull_meV_per_atom": 4, "magnetic_order": "none"}, "notes_on_the_results": {"notes": ["The bands are r²SCAN's, corrected by a fit to HSE06's own levels at 41 k-points. Near the edges the fit misses a point that is left out of it by about 2 meV, on average.", "The bands have a gap of 1.53 eV, against a gap of 1.11 eV in r²SCAN with spin–orbit coupling.", "Within 0.3 eV of their top, the valence bands have maxima at Γ (one valley) and at Γ (one valley, 0.18 eV lower).", "The undoped values hang on the gap, and the coefficient above all on the assumption that electrons and holes have the same relaxation time. At 900 K they hold only for a perfect crystal, since a real one's defects can outnumber so few carriers. At 300 and 600 K the gap is too wide for the sums to give them.", "The highest power factor is sought among the dopings of 10¹⁷ to 10²¹ per cm³ that give the coefficient the carriers' own sign, and leave the Fermi level within 0.5 eV of the gap. At 300 and 600 K its coefficient is under 100 μV/K in size, so the carriers' own conduction of heat would leave a poor thermoelectric."], "on_the_method": {"known_error": "In our only tests with gaps over 1 eV in r²SCAN, on three oxides and TiCoSb, whose gaps reach 2.2 eV, it fell short of all 14 measured coefficients, typically by a third."}}, "run_times": {"this_property": ["r²SCAN single point, 2 runs (8 atoms): 8 s (4×4×4 k-mesh) and 15 s (200 k-points) on 4 vCPUs (AMD EPYC).", "r²SCAN single point with band energies, 2 runs (8 atoms, 4×4×4 k-mesh): 15 s (bands at 23 k-points) and 23 s (bands at 63 k-points) on 4 vCPUs (AMD EPYC).", "r²SCAN+SOC single point with band energies, 5 runs (8 atoms, 4×4×4 k-mesh): from 16 s (bands at 23 k-points) to 59 s (bands at 133 k-points) on 16 vCPUs (AMD EPYC), summing to 2.9 min.", "r²SCAN+SOC single point with band energies, 2 runs (8 atoms, 4×4×4 k-mesh): 24 s (bands at 3 k-points) and 31 s (bands at 5 k-points) on 4 vCPUs (AMD EPYC).", "Gaussian-process model of a hybrid's correction to the bands, 3 runs: 2 s each on 4 vCPUs (AMD EPYC), summing to 6 s.", "HSE06+SOC single point with band energies, 2 runs (8 atoms, 16 k-points, light settings): 3.3 min (bands at 16 k-points) and 3.5 min (bands at 20 k-points) on 16 vCPUs (AMD EPYC).", "BoltzTraP2, band interpolation and Boltzmann transport (8 atoms, 12 bands, 307 irreducible k-points): 17 s on 4 vCPUs (AMD EPYC).", "BoltzTraP2, band interpolation and search for valleys (8 atoms, 12 bands, 307 irreducible k-points): 12 s on 4 vCPUs (AMD EPYC).", "Together these used 2.8 vCPU-hours."]}}